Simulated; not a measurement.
{"material": "amorphous SiO₂/largely crystalline HfO₂ with an oxide layer of 50% Li and 50% Ta", "family": "dipole layers between amorphous silica and largely crystalline hafnia", "design": {"dopant": "Li", "codopant": "Ta", "share": 50}, "added_cations_1e14_per_cm2": {"Li": 3.63, "Ta": 3.63}, "method": "Learned potentials made this structure. NEP89 quenched the two films, and PET-MAD relaxed them, and then, with every mass set to 25 u, melted the middle of the stack at 5000 K, held it at 3200 K for 4.5 ps, cooled it to 1400 K in 9 ps and then to 100 K, and relaxed it. r²SCAN at 500 eV (PAW, Γ point, dipole correction) then relaxed it for up to 12 steps, towards 0.12 eV/Å. Atoms tagged 0 stayed where the potentials put them, and those tagged 2 moved as one body. The undoped stacks' and crystalline oxides' values were calculated beforehand in the DFT code, with the same PAW files. A threshold shift is the vacuum step of a blank, which is the same stack with a layer of HfO₂, less this stack's.", "check_against_measurements": "This method missed its check: for six elements, differences between mean shifts were 0.32 V off, where 0.25 was allowed and predicting no change gives 0.44. That supports a large change's direction, and not its size. The other quantities are unchecked. No measured shift was compared for Li.", "limits": "There is no silicon channel, gate metal or fixed charge, and the layer was put at the interface by hand. The potentials have no explicit long-range electrostatics. PET-MAD's energies favour large dipoles more than r²SCAN's do, so it probably exaggerates differences between layers. The slab's free faces can set its gap. The melt's height is fixed by an assumed volume for each oxide, which the added thickness mostly repeats.", "note": "This is one small glass. Its step scatters from glass to glass by 0.6 to 1.2 V, depending on the layer, so only the mean of many is a prediction. A state's shares are as the DFT code divides it among the atoms, and another division would give other shares.", "zero_of_the_shifts": "The blank only adds HfO₂ to HfO₂, which should shift nothing, yet its vacuum step lies 0.26 ± 0.05 V from that of the stack with no layer, for an unknown cause. So the zero of these shifts is unsure by about that much, and those from the blank were mostly more negative than the measured ones.", "threshold_shift_of_all_cells_V": {"mean": -0.584, "standard_error": 0.069, "cells": 128, "mean_from_the_stack_with_no_layer": -0.319}, "r2SCAN": {"vacuum_step_hafnia_less_silica_eV": -1.777, "slab_gap_eV": 3.496, "highest_filled_state_shares": {"Si": 0.02, "O": 0.93, "Hf": 0.0, "Ta": 0.03, "Li": 0.02}, "lowest_empty_state_shares": {"Si": 0.0, "O": 0.34, "Hf": 0.14, "Ta": 0.52, "Li": 0.0}, "threshold_shift_V": -0.528, "largest_force_left_eV_per_angstrom": 0.057, "dopants": {"Li": {"effective_coordination_number": 3.13, "oxygen_bond_angstrom": 1.955, "share_of_its_oxygens_on_Si": 0.85, "share_of_its_oxygens_on_Hf": 0.0}, "Ta": {"effective_coordination_number": 5.4, "oxygen_bond_angstrom": 1.968, "share_of_its_oxygens_on_Si": 0.41, "share_of_its_oxygens_on_Hf": 0.5}}, "Si_O_Si_bridges": 39, "oxygens_on_one_Si": 18, "O_O_bonds": 0}, "structure_from_the_learned_potentials": {"cell_angstrom": [10.5, 10.5, 29.0], "elements": "Si O Si Si Si O O Si O O Si O O O O O Si O Si O O O O Si O Si Si O O O O Si O O O Si Si Si O O O Si Si Si Si O Si O O O O O O Si O O Si O O O O O O O O O Si O O Si O O Hf Hf O O O O Hf O Hf O O O O O O O Hf O O O O Hf Hf O O O Hf Hf O O Hf Hf O O O Hf O O O O O O O Hf Hf O Hf O O O O O O O O Hf O Hf O Hf Hf O O Hf O Hf O Hf O Hf Hf O O O Ta Li O Ta Li O Ta O O Li O O Ta O Li O O O", "tags": "00010100000110000111010101100011010000111011011010101100001101001110101121222121112211121121222212212221221122112221221111221112121121122122111111111111111111111111", "positions_angstrom": [[4.517, 4.554, 6.394], [3.075, 4.313, 7.087], [4.161, 9.939, 6.411], [9.307, 7.008, 12.059], [8.043, 7.101, 6.476], [4.2, 0.637, 10.46], [4.951, 3.144, 5.737], [3.866, 0.668, 8.891], [1.1, 3.578, 8.754], [8.564, 9.489, 8.842], [5.426, 1.963, 6.754], [10.24, 0.181, 10.659], [0.073, 0.718, 13.195], [9.339, 2.092, 8.482], [1.422, 2.11, 6.646], [8.844, 5.83, 5.88], [1.598, 0.598, 7.227], [7.08, 9.275, 16.159], [3.602, 1.687, 11.588], [8.917, 8.46, 11.384], [9.036, 8.365, 6.538], [5.132, 8.18, 11.826], [6.899, 2.22, 7.32], [8.713, 5.518, 14.633], [2.257, 0.732, 8.705], [5.352, 8.649, 13.379], [9.604, 9.274, 10.151], [7.51, 6.721, 7.974], [4.508, 1.939, 8.108], [8.569, 0.456, 6.585], [2.909, 7.398, 10.639], [1.44, 7.963, 11.051], [5.689, 4.797, 7.5], [5.383, 7.305, 14.281], [2.621, 10.382, 6.191], [6.006, 6.187, 8.273], [9.541, 4.578, 6.595], [8.461, 1.982, 7.1], [6.779, 9.436, 13.561], [5.534, 6.554, 9.775], [0.457, 8.36, 9.788], [9.264, 9.726, 7.375], [4.484, 6.97, 10.979], [2.621, 6.511, 16.044], [1.624, 3.633, 7.201], [1.988, 1.45, 11.561], [0.851, 0.335, 11.851], [5.227, 0.574, 5.939], [8.664, 4.241, 13.642], [0.638, 4.596, 6.336], [4.427, 5.57, 11.768], [5.017, 7.252, 7.552], [1.576, 9.323, 11.993], [7.167, 10.326, 14.896], [9.304, 4.631, 8.229], [4.519, 5.859, 5.402], [5.155, 7.275, 5.925], [0.322, 10.137, 7.419], [9.179, 6.831, 13.702], [4.195, 1.527, 13.066], [6.736, 7.377, 5.541], [3.809, 5.292, 15.893], [4.384, 8.617, 5.504], [4.37, 9.854, 8.05], [0.502, 6.908, 11.922], [8.472, 5.863, 11.384], [5.258, 4.191, 11.516], [8.979, 3.137, 6.079], [4.12, 9.541, 13.919], [10.008, 3.449, 9.114], [4.078, 3.15, 11.076], [6.101, 3.834, 12.85], [3.741, 2.886, 22.077], [1.969, 6.625, 19.312], [8.984, 1.475, 21.592], [3.743, 1.514, 23.552], [1.994, 4.004, 21.775], [1.944, 8.438, 18.295], [0.242, 2.889, 22.073], [7.248, 2.397, 19.899], [5.24, 1.357, 19.489], [3.779, 2.744, 19.984], [5.49, 1.475, 21.591], [3.739, 6.774, 23.523], [3.616, 5.411, 19.112], [0.068, 7.885, 19.942], [7.368, 7.802, 19.896], [1.996, 9.261, 21.763], [5.4, 6.366, 19.464], [4.072, 10.318, 16.555], [7.242, 4.334, 23.596], [0.236, 2.769, 20.024], [3.738, 4.332, 23.598], [0.245, 8.144, 22.044], [5.49, 5.482, 23.161], [8.99, 4.001, 21.781], [5.796, 10.059, 18.832], [3.747, 9.57, 23.582], [8.994, 0.219, 23.169], [0.084, 9.242, 18.21], [5.489, 4.002, 21.785], [0.244, 4.334, 23.59], [7.244, 8.14, 22.048], [3.891, 3.797, 17.362], [0.241, 6.774, 23.515], [5.487, 6.729, 21.569], [1.644, 5.87, 17.228], [7.252, 3.866, 18.38], [5.499, 9.258, 21.766], [1.994, 6.734, 21.565], [5.996, 0.954, 14.959], [7.808, 1.94, 12.163], [7.239, 1.516, 23.553], [0.246, 9.572, 23.582], [0.243, 1.515, 23.542], [9.214, 1.54, 19.477], [3.746, 8.141, 22.045], [7.239, 6.774, 23.524], [5.571, 6.507, 16.014], [5.742, 7.604, 17.849], [2.027, 0.575, 14.849], [8.768, 5.22, 17.929], [8.986, 6.73, 21.566], [7.248, 9.571, 23.587], [1.972, 3.216, 17.932], [0.236, 5.483, 19.349], [8.684, 10.312, 18.646], [1.993, 5.482, 23.154], [9.069, 7.769, 17.95], [7.239, 2.888, 22.078], [0.536, 0.432, 19.177], [7.321, 8.971, 18.079], [8.991, 5.482, 23.156], [3.89, 7.847, 19.883], [7.226, 5.275, 19.834], [5.496, 0.22, 23.17], [1.997, 1.478, 21.59], [0.044, 4.214, 17.201], [8.994, 9.259, 21.764], [1.997, 0.22, 23.167], [5.714, 5.063, 17.675], [1.996, 1.844, 19.45], [3.945, 9.116, 18.058], [3.406, 0.377, 19.122], [0.174, 9.971, 16.397], [8.641, 0.515, 14.96], [0.064, 0.878, 15.112], [6.175, 1.97, 13.297], [0.156, 2.551, 15.925], [3.936, 0.847, 14.959], [0.635, 6.285, 13.876], [3.812, 2.54, 15.866], [7.965, 3.678, 11.932], [5.544, 2.616, 17.969], [1.949, 7.067, 14.744], [2.358, 8.865, 14.097], [10.024, 5.232, 15.579], [7.368, 5.777, 15.488], [9.023, 6.471, 19.423], [9.518, 3.6, 10.611], [8.134, 5.417, 9.687], [8.976, 2.794, 17.935], [3.686, 7.596, 16.635], [6.565, 4.174, 10.486]]}, "structure_after_r2SCAN": {"cell_angstrom": [10.5, 10.5, 29.0], "elements": "Si O Si Si Si O O Si O O Si O O O O O Si O Si O O O O Si O Si Si O O O O Si O O O Si Si Si O O O Si Si Si Si O Si O O O O O O Si O O Si O O O O O O O O O Si O O Si O O Hf Hf O O O O Hf O Hf O O O O O O O Hf O O O O Hf Hf O O O Hf Hf O O Hf Hf O O O Hf O O O O O O O Hf Hf O Hf O O O O O O O O Hf O Hf O Hf Hf O O Hf O Hf O Hf O Hf Hf O O O Ta Li O Ta Li O Ta O O Li O O Ta O Li O O O", "tags": "00010100000110000111010101100011010000111011011010101100001101001110101121222121112211121121222212212221221122112221221111221112121121122122111111111111111111111111", "positions_angstrom": [[4.517, 4.554, 6.394], [3.075, 4.313, 7.087], [4.161, 9.939, 6.411], [9.456, 6.982, 12.042], [8.043, 7.101, 6.476], [4.266, 0.614, 10.438], [4.951, 3.144, 5.737], [3.866, 0.668, 8.891], [1.1, 3.578, 8.754], [8.564, 9.489, 8.842], [5.426, 1.963, 6.754], [10.336, 0.166, 10.583], [0.209, 0.625, 13.115], [9.339, 2.092, 8.482], [1.422, 2.11, 6.646], [8.844, 5.83, 5.88], [1.598, 0.598, 7.227], [7.328, 9.142, 16.049], [3.703, 1.65, 11.58], [9.064, 8.448, 11.393], [9.036, 8.365, 6.538], [5.254, 8.126, 11.765], [6.899, 2.22, 7.32], [9.023, 5.43, 14.6], [2.257, 0.732, 8.705], [5.594, 8.521, 13.31], [9.664, 9.26, 10.11], [7.51, 6.721, 7.974], [4.508, 1.939, 8.108], [8.569, 0.456, 6.585], [2.999, 7.361, 10.552], [1.527, 7.94, 10.929], [5.689, 4.797, 7.5], [5.71, 7.153, 14.165], [2.621, 10.382, 6.191], [6.006, 6.187, 8.273], [9.541, 4.578, 6.595], [8.461, 1.982, 7.1], [7.009, 9.332, 13.455], [5.582, 6.492, 9.777], [0.505, 8.333, 9.697], [9.264, 9.726, 7.375], [4.546, 6.927, 10.963], [2.933, 6.293, 15.894], [1.624, 3.633, 7.201], [2.084, 1.451, 11.532], [0.973, 0.296, 11.751], [5.227, 0.574, 5.939], [8.846, 4.173, 13.605], [0.638, 4.596, 6.336], [4.484, 5.551, 11.79], [5.017, 7.252, 7.552], [1.709, 9.3, 11.85], [7.381, 10.207, 14.802], [9.304, 4.631, 8.229], [4.519, 5.859, 5.402], [5.155, 7.275, 5.925], [0.322, 10.137, 7.419], [9.448, 6.766, 13.688], [4.334, 1.408, 13.028], [6.736, 7.377, 5.541], [4.116, 5.077, 15.744], [4.384, 8.617, 5.504], [4.37, 9.854, 8.05], [0.637, 6.869, 11.82], [8.557, 5.867, 11.401], [5.34, 4.179, 11.566], [8.979, 3.137, 6.079], [4.362, 9.375, 13.894], [10.008, 3.449, 9.114], [4.173, 3.128, 11.126], [6.189, 3.83, 12.902], [4.079, 2.61, 21.926], [2.296, 6.387, 19.158], [9.322, 1.199, 21.44], [4.081, 1.237, 23.4], [2.331, 3.728, 21.624], [2.261, 8.221, 18.184], [0.58, 2.613, 21.921], [7.578, 2.159, 19.745], [5.573, 1.124, 19.336], [4.114, 2.514, 19.829], [5.827, 1.199, 21.44], [4.077, 6.497, 23.371], [3.948, 5.184, 18.968], [0.385, 7.636, 19.789], [7.674, 7.539, 19.746], [2.334, 8.984, 21.612], [5.752, 6.135, 19.311], [4.266, 10.139, 16.485], [7.579, 4.058, 23.444], [0.566, 2.508, 19.889], [4.076, 4.055, 23.446], [0.582, 7.867, 21.892], [5.827, 5.206, 23.01], [9.328, 3.724, 21.629], [6.125, 9.827, 18.694], [4.085, 9.293, 23.43], [9.332, -0.057, 23.018], [0.398, 9.0, 18.05], [5.827, 3.725, 21.634], [0.581, 4.058, 23.439], [7.582, 7.864, 21.896], [4.203, 3.606, 17.269], [0.578, 6.497, 23.364], [5.825, 6.452, 21.418], [1.971, 5.656, 17.089], [7.578, 3.62, 18.218], [5.836, 8.982, 21.615], [2.331, 6.457, 21.414], [6.191, 0.811, 14.889], [7.877, 1.899, 12.171], [7.576, 1.239, 23.401], [0.583, 9.295, 23.43], [0.581, 1.238, 23.391], [9.546, 1.296, 19.319], [4.083, 7.865, 21.894], [7.576, 6.498, 23.372], [5.855, 6.308, 15.884], [6.063, 7.387, 17.704], [2.225, 0.314, 14.728], [9.11, 4.972, 17.791], [9.323, 6.454, 21.415], [7.586, 9.294, 23.435], [2.278, 3.027, 17.833], [0.57, 5.24, 19.209], [9.014, 10.023, 18.599], [2.331, 5.206, 23.003], [9.378, 7.517, 17.795], [7.576, 2.611, 21.927], [0.871, 0.233, 18.916], [7.643, 8.74, 17.934], [9.329, 5.205, 23.005], [4.226, 7.594, 19.745], [7.567, 5.016, 19.682], [5.834, -0.057, 23.019], [2.335, 1.201, 21.438], [0.382, 4.005, 17.072], [9.331, 8.982, 21.613], [2.334, -0.057, 23.016], [6.036, 4.848, 17.539], [2.326, 1.607, 19.298], [4.262, 8.892, 17.946], [3.744, 0.135, 19.041], [0.372, 9.719, 16.239], [8.842, 0.408, 14.902], [0.276, 0.694, 15.016], [6.288, 1.919, 13.281], [0.474, 2.363, 15.807], [4.124, 0.668, 14.89], [0.924, 6.146, 13.708], [4.013, 2.349, 15.786], [8.046, 3.636, 11.942], [5.857, 2.393, 17.819], [2.256, 6.879, 14.607], [2.583, 8.731, 14.065], [10.365, 5.072, 15.464], [7.708, 5.686, 15.489], [9.35, 6.23, 19.269], [9.565, 3.59, 10.621], [8.162, 5.462, 9.696], [9.301, 2.544, 17.789], [3.987, 7.371, 16.519], [6.636, 4.161, 10.532]]}, "run_times": ["melt and quench of 2 cells with the learned potential PET-MAD, 64 runs (164 atoms): 1,994 to 6,087 s each on 4 vCPUs (AMD EPYC, Intel Xeon).", "r²SCAN relaxation, 128 runs (164 atoms): 133 to 857 s each on 16 vCPUs (AMD EPYC, Intel Xeon).", "HSE06 single point, 4 runs (164 atoms): 592 to 781 s each on 16 vCPUs (AMD EPYC, Intel Xeon)."]}